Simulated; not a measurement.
{"title": "Selective deposition: MoO₂Cl₂ [dichlorodioxomolybdenum] on a layer of the inhibitor hexyne [3-hexyne] on bare Cu(111)", "layer": {"each_molecule_binds_by": "hexyne → C₆H₉* + ½ H₂", "molecules_in_the_full_cell": 4, "molecules_per_nm2": 2.7, "note": "The layer is taken as given here, whether or not it would form and last at a process's temperature."}, "notation": "A star marks what is bound to the surface, and an inhibitor's group is written as its formula in square brackets.", "series": [{"series": "Selective deposition: MoO₂Cl₂ [dichlorodioxomolybdenum] on a layer of hexyne [3-hexyne] on each surface", "what_changes": "the surface"}, {"series": "Selective deposition: each precursor on a layer of hexyne [3-hexyne] on bare Cu(111)", "what_changes": "the precursor"}, {"series": "Selective deposition: MoO₂Cl₂ [dichlorodioxomolybdenum] on a layer of each inhibitor on bare Cu(111)", "what_changes": "the inhibitor"}], "method": {"slab": "The slab was cut from the bulk crystal, with 4 atomic layers. The lowest 2 are held at the bulk's places. Its pattern was then repeated in a wider cell. Learned potentials proposed the layer's packing. For this record DFT relaxed all but the 54 held atoms of the slab's 168 (Cu₁₀₈C₂₄H₃₆), in a periodic cell of 13.08 by 13.08 Å at 120° (1.48 nm²) that is 25 Å high. Those atoms and that height are the full layer's.", "dft": "Plane-wave PAW DFT, with a cutoff of 540 eV (around which the plane waves fade out), a 2×2 mesh of k-points shifted from Γ by 0.5 and 0.5 of a step, Gaussian smearing of 0.2 eV and a dipole correction. Each gas is one molecule in a box, at the same cutoff. Structures were converged on r²SCAN+rVV10's own forces, to 0.05 eV/Å, or at worst 0.1, unless a doubt says otherwise, by our optimiser, in which a learned potential only chooses the next point. Each energy is then a single point with a search for lower electronic states, magnetic ones included. The values in optB88-vdW and rev-vdW-DF2 are such single points on r²SCAN+rVV10's structures, and not those methods' own minima or saddles.", "search": "The structures were proposed by the potential PET-MAD (PET-MAD-S 1.6, learned from r²SCAN without spin), with D3(BJ) added. For binding, the whole precursor was dropped on the layer from up to 32 starts, and the lowest were briefly annealed with the layer. A reaction's own start counts as bound too, unless the potential's way in to it has a hump that would hinder it. A lower start behind such a hump is noted, or listed as a reaction if it binds by over 1.8 eV. Each search's energies count from the lowest, in DFT, of a few forms of the layer alone, among them any lower one that it had itself made. These reactions were searched, unless a note says otherwise: the sort that is fastest on the clean face and up to two others, at the roomiest places that the layer leaves, and the likeliest of a few sorts of attack on the inhibitor. For each, the precursor was lowered into the layer from up to 32 starts, held with its bonds half made, and annealed. The lowest structures were climbed to saddles, or scanned along those bonds. Where the top was low, the precursor was also drawn back out by stages, to look for a higher point on its way in. DFT then converged the best path's top and its products, but didn't follow the path between them. A saddle has a negative curvature in DFT along the reacting bonds, and may have soft unstable motions besides. Where none was reached, the top is a structure that springs held, without the springs' energy, which can lie above or below the true saddle. Where the way in has a top too, the values are for the one whose free energy at 500 K is estimated to be higher, and each rate takes whichever is higher by its own method and temperature. A second learned potential also annealed some of the best structures, and its structure is used where DFT found that clearly lower. A lower pose or path, or another reaction altogether, may exist.", "states": "All of these are r²SCAN+rVV10's, unless a key names another method. An atom's number is its place in the cell, and a bonded neighbour is any atom within about 1.3 times the sum of the covalent radii, which at a saddle can be a mere contact. Energies count from the surface before the step, with any arriving gas far away. Atoms' moments are Hirshfeld's. The dipole is the whole cell's, and is positive where its positive end is on top. The room above a site is the mean distance to the inhibitors' nearest heavy atom from points 1.5, 3 and 4.5 Å above it, each counted up to 6 Å. Positions are those of the precursor and the atoms that hold it, with the vacuum along +z.", "rates": "Rates are by transition-state theory, from each named method's energies on r²SCAN+rVV10's structures, with a value for each temperature. The spread is the range of the methods' logarithms. rev-vdW-DF2 and optB88-vdW are close kin, so their agreement shows little. Gases are ideal, with their translation, rigid rotation, symmetry number and spin. Vibrations from the clean face are r²SCAN+rVV10's harmonic ones for the same sort of state without the inhibitor, so they leave out any entropy that crowding takes. Estimated vibrations come from a rule of ours, which turns a gas's rigid motions into soft vibrations and is fitted to calculated ones, so their prefactors are only typical ones. On 919 calculated states, most of them outside that fit, it misses the free energy's thermal part by 12% on average (about 13-fold in a rate at 280 °C), and by far more with bulky ligands, so it's shifted to match a like calculated state where there is one. Every site is taken to cover 0.2 nm², to match the calculated one, to ignore its neighbours and to trap each molecule that strikes it while it's empty. Desorption follows from that by detailed balance. “At once” marks a constant over kT/h, about 10¹³ s⁻¹, where this theory fails and no spread is given. A reaction's rate is how fast an unreacted site is converted for good, if that were its only reaction. A product can fall back until its by-product leaves, or until a further step uses it up, which is assumed to take a second. Only the time that a site spends unreacted is counted, so a rate can exceed that step's. A reaction with no barrier, whose product lies below the bound molecule, is taken straight from the gas, with no wait as that molecule, so its rate is an upper limit. The rate includes the wait for a molecule, so it can't exceed the collisions, and methods that all reach that limit may still differ on the barrier. Tunnelling, other conformers and a weakly bound molecule's free gliding are left out, so the spread isn't the whole error. These are single steps on an ideal face, and not rates of growth."}, "known_errors": ["This method's transition states missed our check against measurements: r²SCAN+rVV10 put 18 of 19, mostly of small molecules on silicon and metals, lower against the gas than experiments do, and was off by 0.38 eV on average (76% of their mean size, or 3.7 decades in a rate at 250 °C), and rev-vdW-DF2 by 0.30 eV (59%). A second check judged r²SCAN+rVV10's mean errors by pass marks that we fixed beforehand. Its measurements are mostly of small molecules, and its desorptions mostly of weakly bound ones, near 200 K. The 55 free-energy barriers to desorption from metals were 22% off, mostly too high, which passes, but is no better than guessing one value for all (rev-vdW-DF2 was 30% off, mostly too low, and misses). Without Au and Ag r²SCAN+rVV10's error is 32%, which would miss. The 31 on bare oxides and graphite were 18% off, which passes (rev-vdW-DF2 was 29% off, and misses). The 20 prefactors of desorption were 1.5 decades off, mostly too high, which only just passes, but is no better than guessing one value for all. The 16 free-energy barriers to a first reaction on metals were 26% off, mostly too low, which misses (rev-vdW-DF2 was 26% off, mostly too low, and misses). The 14 free-energy barriers to a layer's decomposition on metals were 51% off, mostly too high, which misses, and is no better than guessing one value for all (rev-vdW-DF2 was 50% off, and misses). The worst was four times too high, in a perfect layer that left its fragments no free site, and 3 more layers gave no value. The 10 chances that a precursor reacts at a collision were 4.2 decades off, too high in 8, which misses, and is no better than guessing one value for all (rev-vdW-DF2 was 4.0 decades off, too high in 8, and misses). About half of those references are our estimates from the dose that saturates a face, whereas the calculation is for its best site. The 12 chances that H₂ or CH₄ reacts at a collision with a metal were 1.6 decades off, too high in 12, which passes (rev-vdW-DF2 was 1.0 decades off, too high in 10, and passes). The 43 full layers' densities were 27% off, which misses. On metals the outcome was right for 42 of 43 molecules that react on heating, and 18 of 27 that leave whole, which misses. Another 5 of its slowest cases hadn't ended. No rate was checked for a precursor of Mo, Ru or Hf, on a native oxide, or for any precursor on a layer.", "The layer is one packing in a small periodic cell, on an ideal slab, and a missing molecule repeats in every cell. A real layer has a range of gaps, and boundaries and dirt, and can spread aside to make room. A co-reactant can also change it, as by hydrolysing a silane's remaining ligands. So these numbers don't say whether a real film grows. No barrier in a layer has been checked against a measurement.", "Forty cases on layers were searched again, from another seed and with twice the effort. In r²SCAN+rVV10, 76 bound states moved by 0.06 eV on average (5% of the binding), and three were lower by 0.2 to 0.9 eV. 126 reactions' tops moved by 0.15 eV (13% of their mean distance from the gas's level): 12 were lower by 0.2 to 1.3 eV, and 14 higher by 0.2 to 1.0. So the fastest rate at 250 °C moved over a hundredfold on 17 of 75 faces. Both searches share their potentials and their rules for sites, and can miss the same path.", "Outside the rates, energies are electronic ones, extrapolated to no smearing, with no zero-point, thermal or entropy terms and no spin–orbit coupling. They hold for this slab and coverage, and the slab's size wasn't varied for this case.", "These are calculated steps on ideal slabs, and no forecast of whether or where a film grows, even where the methods agree. A rule that we built on such steps called 22 of 50 published cases of selective deposition rightly (44%), where always saying “no selectivity” gets 25."], "on_the_full_layer": {"the_layer_alone": {"room_above_the_roomiest_site_Å": 2.8, "work_function_eV": 3.19, "dipole_e_Å": 1.44}, "binding": {"notes_on_the_results": {"doubts": ["No sound bound state of the whole precursor was found."]}}, "reactions": [{"sort": "a reaction in which its Mo–Cl bond parts", "equation": "MoO₂Cl₂ → MoO₂Cl* + Cl*"}, {"sort": "scission of its Mo–Cl bond", "equation": "MoO₂Cl₂ → MoO₂Cl* + Cl*"}], "not_searched": ["No attack on the inhibitor was searched, since none of the usual sorts suits it and this precursor."], "rates": {"celsius": [250, 400, 550], "gas_pressure_Pa": 10, "log10_collisions_with_a_site_per_second": [4.2, 4.2, 4.1], "reactions": [{"equation": "MoO₂Cl₂ → MoO₂Cl* + Cl*"}, {"equation": "MoO₂Cl₂ → MoO₂Cl* + Cl*"}]}}, "on_the_layer_with_one_molecule_missing": {"the_layer_alone": {"room_above_the_roomiest_site_Å": 3.1, "work_function_eV": 3.4, "dipole_e_Å": 1.29}, "binding": {"value": {"quantity": "adsorption energy of the whole precursor, which is negative where it binds", "eV": {"r²SCAN+rVV10": -1.71, "optB88-vdW": -1.34, "rev-vdW-DF2": -1.18}, "agreement": "The slab's 3 methods with dispersion agree on the sign, and span 0.53 eV, or 31% of r²SCAN+rVV10's value."}, "held_by": "bonding of its Mo to the face's Cu, bonding of its Cl to the face's Cu and bonding of its O to the face's Cu", "shortest_distances_Å": {"its Cl to the face's Cu": 2.44, "its Mo to the face's Cu": 2.69}, "height_of_its_Mo_above_the_undisturbed_layer's_highest_heavy_atom_Å": -1.1, "bader_charge_of_the_bound_molecule_e": -1.01}, "reactions": [{"sort": "a reaction in which its Mo–Cl bond parts", "equation": "MoO₂Cl₂ → MoO₂Cl* + Cl*"}, {"sort": "the reaction of a pose as DFT relaxed it", "equation": "MoO₂Cl₂ → its products* (Mo–Cl parted)", "outcome": "A pose that the learned potential had reached from the gas, with springs keeping the precursor whole, reacted as DFT relaxed it. No barrier before that pose was searched for.", "values": [{"quantity": "reaction energy with all the products on the surface, from the layer and the gas apart", "eV": {"r²SCAN+rVV10": -1.87, "optB88-vdW": -1.39, "rev-vdW-DF2": -1.25}, "agreement": "The slab's 3 methods with dispersion agree on the sign, and span 0.62 eV, or 33% of r²SCAN+rVV10's value."}], "states": [{"state": "the products on the surface", "energy_eV": -1.87, "height_of_its_Mo_above_the_undisturbed_layer's_highest_heavy_atom_Å": -1.2, "bonded_neighbours_Å": {"Mo154": "O155 1.73, O156 1.74, Cl157 2.31, Cl158 2.82, Cu83 2.54, Cu103 2.78, Cu86 2.82"}, "bader_charges_e": {"Mo154": 1.97}, "work_function_eV": 3.97, "dipole_e_Å": 0.8}]}], "not_searched": ["No further reaction was searched, since in the learned potential the precursor reacts freely with the face itself."], "rates": {"celsius": [250, 400, 550], "gas_pressure_Pa": 10, "log10_collisions_with_a_site_per_second": [4.2, 4.2, 4.1], "the_whole_molecule": {"vibrations": "estimated", "entropy_of_adsorption_J_per_mol_K_at_400_C_and_1_bar": -182, "desorption": {"log10_prefactor_per_second_at_400_C": 17.4, "arrhenius_activation_energy_eV_at_400_C": {"r²SCAN+rVV10": 1.64, "rev-vdW-DF2": 1.11, "optB88-vdW": 1.26}, "log10_rate_constant_per_second": {"r²SCAN+rVV10": [1.6, 5.2, 7.4], "rev-vdW-DF2": [6.7, 9.1, 10.6], "optB88-vdW": [5.2, 8.0, 9.7], "spread": [5.1, 3.9, 3.2]}}, "log10_share_of_sites_taken_if_it_did_not_react": {"r²SCAN+rVV10": [0.0, -1.0, -3.3], "rev-vdW-DF2": [-2.5, -5.0, -6.5], "optB88-vdW": [-1.1, -3.8, -5.6], "spread": [2.5, 4.0, 3.2]}}, "reactions": [{"equation": "MoO₂Cl₂ → MoO₂Cl* + Cl*"}, {"equation": "MoO₂Cl₂ → its products* (Mo–Cl parted)", "note": "No barrier was found on the path to its product. By r²SCAN+rVV10 at 400 °C its product mostly falls back, so its rate rests on the assumed further step, and would be higher if that is quicker.", "vibrations": "estimated", "log10_rate_per_site_per_second_if_it_were_the_only_reaction": {"r²SCAN+rVV10": [4.0, 0.5, -1.9], "rev-vdW-DF2": [-1.6, -4.1, -5.6], "optB88-vdW": [-0.3, -3.1, -4.8], "spread": [5.6, 4.6, 3.7]}}]}}, "run_times": ["annealing of the layer with the learned potential PET-MAD and D3(BJ), 2 runs (153 to 168 atoms): 772 to 886 s each on 16 vCPUs (AMD EPYC).", "search for the precursor's poses on the layer with the learned potential PET-MAD and D3(BJ), 2 runs (158 to 173 atoms): 705 to 765 s each on 16 vCPUs (AMD EPYC, Intel Xeon).", "search for the precursor's reaction in the layer with the learned potential PET-MAD and D3(BJ), 3 runs (158 to 173 atoms): 1,878 to 4,320 s each on 16 vCPUs (AMD EPYC, Intel Xeon).", "r²SCAN+rVV10 relaxation of a molecule in the DFT code, with the learned potential PET-MAD choosing the steps (5 atoms): 22 s on 8 vCPUs (AMD EPYC).", "r²SCAN+rVV10 single point of a molecule in the DFT code, with a search for lower electronic states (5 atoms): 33 s on 8 vCPUs (AMD EPYC).", "r²SCAN+rVV10 relaxation, with the learned potential PET-MAD choosing the steps, 14 runs (153 to 173 atoms): 67 to 1,296 s each on 16 vCPUs (AMD EPYC, Intel Xeon).", "anneals by molecular dynamics, and relaxations with a learned potential, and not DFT, 8 runs (158 to 173 atoms): 81 to 247 s each on one shared H100.", "r²SCAN+rVV10 single point, with a search for lower electronic states, 11 runs (153 to 173 atoms): 886 to 7,514 s each on 16 vCPUs (AMD EPYC, Intel Xeon).", "r²SCAN+rVV10 relaxation, with the learned potential PET-MAD choosing the steps, 2 runs (173 atoms): 1,428 to 2,052 s each on 32 vCPUs (Intel Xeon).", "r²SCAN+rVV10 single point, with a search for lower electronic states, 3 runs (173 atoms): 811 to 1,205 s each on 32 vCPUs (Intel Xeon).", "r²SCAN+rVV10 search for a saddle in the DFT code, with the learned potential PET-MAD choosing the steps, 6 runs (158 to 173 atoms): 456 to 4,047 s each on 16 vCPUs (AMD EPYC, Intel Xeon).", "r²SCAN+rVV10 search for a saddle in the DFT code, with the learned potential PET-MAD choosing the steps (173 atoms): 696 s on 32 vCPUs (AMD EPYC).", "rev-vdW-DF2 single point, with a search for lower electronic states, 7 runs (153 to 173 atoms): 617 to 1,611 s each on 16 vCPUs (AMD EPYC, Intel Xeon).", "optB88-vdW single point, with a search for lower electronic states, 7 runs (153 to 173 atoms): 473 to 1,519 s each on 16 vCPUs (AMD EPYC, Intel Xeon).", "rev-vdW-DF2 single point of a molecule in the DFT code, with a search for lower electronic states (5 atoms): 16 s on 8 vCPUs (AMD EPYC).", "optB88-vdW single point of a molecule in the DFT code, with a search for lower electronic states (5 atoms): 15 s on 8 vCPUs (AMD EPYC).", "rev-vdW-DF2 single point, with a search for lower electronic states, 3 runs (158 to 173 atoms): 338 to 537 s each on 32 vCPUs (AMD EPYC, Intel Xeon).", "optB88-vdW single point, with a search for lower electronic states, 3 runs (158 to 173 atoms): 383 to 632 s each on 32 vCPUs (AMD EPYC, Intel Xeon)."]}